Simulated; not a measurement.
{"formula": "Cu2MnSiS4", "space_group": "I-42m", "property": "band gap", "method": {"name": "HSE06, without phonons or spin–orbit coupling", "program": "dft", "known_error": "In our tests on 44 magnetic insulators of 3d metals, HSE06 missed the measured gap, mostly an edge of absorption, by 0.7 eV on average, and was usually too wide."}, "notes": ["Whether the gap is direct is judged in the zone of the magnetic cell, which is twice as large as the crystal's primitive cell and folds its bands.", "Excitations within a partly filled d shell can absorb light far below this gap.", "The remaining notes are on the crystal's structure and ground state.", "r²SCAN can choose the wrong magnetic order, or give one to a crystal that really has none."], "values": {"band_gap_eV": 2.86, "gap_type": "direct", "least_direct_gap_eV": 2.86}, "structure": {"cell": {"a": 5.349, "c": 10.263}, "sites": [["Cu", "4d", 0, 0.5, 0.25], ["Mn", "2a", 0, 0, 0], ["Si", "2b", 0, 0, 0.5], ["S", "8i", 0.2277, 0.2277, 0.3753]], "relaxed_in": "r²SCAN", "starting_structure": "a calculated one from the Alexandria database"}, "ground_state": {"method": "r²SCAN", "program": "dft", "energy_above_hull_meV_per_atom": 0, "band_gap_eV": 1.65, "magnetic_order": "antiferromagnetic"}, "run_times": {"this_property": ["HSE06 single point with band energies (16 atoms, 30 k-points, bands at 7 k-points, spin-polarised): 57 s on 16 vCPUs (AMD EPYC)."]}}